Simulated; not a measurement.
{"formula": "LaIr3", "space_group": "R-3m", "property": "relaxed structure and formation energy", "method": {"name": "r²SCAN", "program": "dft", "known_error": "On alloys and other crystals with few anions or none in our tests, it missed measured formation enthalpies by 0.05 eV per atom and volumes by 1.5% on average."}, "notes": ["A learned potential took the relaxation's first steps, and DFT finished it. No distortion of lower symmetry was looked for, except any that an order of spins or orbitals brings, so the crystal may be unstable against one.", "The values with spin–orbit coupling rest on a further run, with no atom moved. All the others leave it out.", "The hull is built from a list of measured and predicted phases of these elements, in the same method. Most of those were relaxed by a learned potential and then loosely by DFT, which in a few left the potential's cell as it was.", "In our tests the cohesive energies of 22 transition metals missed by 0.4 eV per atom on average, and a compound carries its elements' errors in proportion.", "The states at the Fermi level are averaged over about 0.1 eV.", "A label such as La1 counts that element's sites, in the structure's order.", "The formation energy is relative to double hcp La and fcc Ir."], "caution": "Some of these results are doubtful; see the notes after them.", "structure": {"cell": {"a": 5.388, "c": 26.555}, "sites": [["La", "3a", 0, 0, 0], ["La", "6c", 0, 0, 0.1395], ["Ir", "3b", 0, 0, 0.5], ["Ir", "6c", 0, 0, 0.3313], ["Ir", "18h", 0.164, 0.836, 0.4133]], "relaxed_in": "r²SCAN", "before_relaxation": {"source": "a calculated one from the Materials Project", "space_group": "R-3m", "cell": {"a": 5.393, "c": 26.583}, "sites": [["La", "3a", 0, 0, 0], ["La", "6c", 0, 0, 0.1396], ["Ir", "3b", 0, 0, 0.5], ["Ir", "6c", 0, 0, 0.3313], ["Ir", "18h", 0.1641, 0.8359, 0.4134]]}}, "values": {"formation_energy_eV_per_atom": -0.581, "energy_above_hull_meV_per_atom": 4, "cohesive_energy_eV_per_atom": 6.91, "band_gap_eV": 0.0, "states_at_fermi_level_per_eV_per_atom": 0.81, "unenhanced_sommerfeld_coefficient_mJ_per_K2_per_mol_of_atoms": 1.91, "density_g_per_cm3": 16.02, "volume_Å3_per_atom": 18.54, "magnetic_order": "none", "formation_energy_with_spin_orbit_eV_per_atom": -0.586, "band_gap_with_spin_orbit_eV": 0.0, "states_at_fermi_level_with_spin_orbit_per_eV_per_atom": 0.8, "dimensions_of_bonding": 3, "is_polar": false, "nearest_neighbours_Å": {"Ir–Ir": 2.6, "La–Ir": 3.11}, "neighbours": {"La1": "18 Ir (6 at 3.11 and 12 at 3.43 Å) and 2 La at 3.70 Å", "La2": "12 Ir (6 at 3.12, 3 at 3.19 and 3 at 3.41 Å) and 4 La (3 at 3.43 and 1 at 3.70 Å)", "Ir1": "6 Ir at 2.77 Å and 6 La at 3.19 Å [icosahedron]", "Ir2": "9 Ir (3 at 2.60, 3 at 2.66 and 3 at 3.11 Å) and 3 La at 3.11 Å", "Ir3": "7 Ir at 2.60 to 2.77 Å and 5 La (2 at 3.12, 1 at 3.41 and 2 at 3.43 Å) [icosahedron]"}, "lowest_mixture_of_other_formulas": [{"formula": "LaIr2", "space_group": "Fd-3m", "share_of_atoms": 0.75, "formation_energy_eV_per_atom": -0.781, "structure_is_from": "the Materials Project"}, {"formula": "Ir", "share_of_atoms": 0.25}], "energy_above_that_mixture_meV_per_atom": 4}, "measured": ["The measured superconducting critical temperature is 2.5 K, by magnetic susceptibility, on a polycrystal (Bhattacharyya et al., arXiv:1901.04796, 2019).", "The measured Sommerfeld coefficient is 11.5 mJ/K² per mole of formula units, at a low temperature, from the heat capacity, on a polycrystal (Haldolaarachchige et al., arXiv:1706.06885, 2017).", "Measured: Sommerfeld coefficient 2.88 mJ/(K² mol of atoms) (at a low temperature, from the heat capacity, on a polycrystal)."], "notes_on_the_results": {"notes": ["Another structure of this formula, one built by analogy with a form of LaRh₃, in space group P6_3/mmc, lies 2 meV per atom below the crystal, which counts as a tie, and has nearly the same volume.", "The relaxed crystal is itself among the listed phases, one from the Materials Project, and the Materials Project or the COD lists a sample in its space group.", "No lower state came from starting with parallel or opposed spins."]}, "run_times": {"relaxation_and_ground_state": ["r²SCAN single point, 10 runs (12 atoms): from 9 s (196 k-points, light settings) to 2.3 min (196 k-points, spin-polarised, light settings) on 4 vCPUs, summing to 9.7 min.", "r²SCAN single point, 2 runs (12 atoms, 196 k-points, spin-polarised, light settings): 79 s to 1.8 min each on 16 vCPUs.", "r²SCAN relaxation (12 atoms, 196 k-points, 6 steps): 53 s on 16 vCPUs (Intel Xeon).", "r²SCAN single point with band energies (12 atoms, 242 k-points, bands at 98 k-points): 17 s on 16 vCPUs (Intel Xeon).", "r²SCAN single point with density of states (12 atoms, 108 k-points, 864-point k-mesh for the density of states): 14 s on 16 vCPUs (AMD EPYC).", "r²SCAN+SOC single point with density of states (12 atoms, 108 k-points, 864-point k-mesh for the density of states): 3.6 min on 16 vCPUs (AMD EPYC).", "Together these used 2.8 vCPU-hours."]}}